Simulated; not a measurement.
{"material": "amorphous SiO₂/largely crystalline HfO₂ with an oxide layer of 75% C and 25% Dy", "family": "dipole layers between amorphous silica and largely crystalline hafnia", "design": {"dopant": "Dy", "codopant": "C", "share": 75}, "added_cations_1e14_per_cm2": {"C": 5.44, "Dy": 1.81}, "method": "Learned potentials made this structure. NEP89 quenched the two films, and PET-MAD relaxed them, and then, with every mass set to 25 u, melted the middle of the stack at 5000 K, held it at 3200 K for 4.5 ps, cooled it to 1400 K in 9 ps and then to 100 K, and relaxed it. r²SCAN in our DFT code at 500 eV (PAW, Γ point, dipole correction) then relaxed it for up to 12 steps, towards 0.12 eV/Å. Atoms tagged 0 stayed where the potentials put them, and those tagged 2 moved as one body. The undoped stacks' and crystalline oxides' values were calculated beforehand in our DFT code, with the same PAW files. A threshold shift is the vacuum step of a blank, which is the same stack with a layer of HfO₂, less this stack's. The learned potential is poor for open 4f shells, so it melted Y in place of Dy, and only the DFT relaxation tells the two apart. There Dy is trivalent, with its 4f electrons held in the core, so their levels are left out of the gap. In trials with C alone, no chain of bonds joined the silica to the hafnia in 12 of 16 cells. The shift of such a cell is that of two separate faces with the oxide between them, and not of a bonded gate stack. About half of the carbon was free CO₂.", "check_against_measurements": "This method missed its check: for six elements, differences between mean shifts were 0.32 V off, where 0.25 was allowed and predicting no change gives 0.44. That supports a large change's direction, and not its size. The other quantities are unchecked. No measured shift was compared for C. Measured with Dy alone, in other stacks: about −0.25 V from a 1 nm cap, of which an unknown share reached the interface (Van Elshocht et al., Journal of Vacuum Science and Technology B 27, 209, 2009).", "limits": "There is no silicon channel, gate metal or fixed charge, and the layer was put at the interface by hand. The potentials have no explicit long-range electrostatics. PET-MAD's energies favour large dipoles more than r²SCAN's do, so it probably exaggerates differences between layers. The slab's free faces can set its gap. The melt's height is fixed by an assumed volume for each oxide, which the added thickness mostly repeats.", "note": "This is one small glass. Its step scatters from glass to glass by 0.6 to 1.2 V, depending on the layer, so only the mean of many is a prediction. A state's shares are as our DFT code divides it among the atoms, and another division would give other shares.", "caution": "Some of these results are doubtful; see the notes after them.", "zero_of_the_shifts": "The blank only adds HfO₂ to HfO₂, which should shift nothing, yet its vacuum step lies 0.26 ± 0.05 V from that of the stack with no layer, for an unknown cause. So the zero of these shifts is unsure by about that much, and those from the blank were mostly more negative than the measured ones.", "left_out_of_the_mean_because": "the gap was under 0.2 eV", "r2SCAN": {"vacuum_step_hafnia_less_silica_eV": -4.304, "slab_gap_eV": 0.061, "highest_filled_state_shares": {"O": 0.94, "Si": 0.06, "Hf": 0.0, "C": 0.0, "Dy": 0.0}, "lowest_empty_state_shares": {"O": 0.4, "Si": 0.0, "Hf": 0.59, "C": 0.0, "Dy": 0.0}, "threshold_shift_V": 2.479, "largest_force_left_eV_per_angstrom": 0.664, "dopants": {"C": {"effective_coordination_number": 2.26, "oxygen_bond_angstrom": 1.199, "share_of_its_oxygens_on_Si": 0.07, "share_of_its_oxygens_on_Hf": 0.43}, "Dy": {"effective_coordination_number": 5.22, "oxygen_bond_angstrom": 2.233, "share_of_its_oxygens_on_Si": 0.25, "share_of_its_oxygens_on_Hf": 0.58}}, "Si_O_Si_bridges": 46, "oxygens_on_one_Si": 4, "O_O_bonds": 0}, "structure_from_the_learned_potentials": {"cell_angstrom": [10.5, 10.5, 30.0], "elements": "O Si O O O O O O Si Si O O O Si O O O Si O O Si O O O Si Si O Si Si Si Si O O O O O O Si Si O Si O Si O O O O O Si Si O O O Si O O O Si O O Si O Si O O Si Si O O O O O Hf O O O Hf O O O O O O O O O Hf O Hf O O O O O O O Hf O O O O O Hf O Hf O O O Hf O Hf Hf Hf O O O Hf O Hf Hf O O O Hf Hf O Hf O Hf O O Hf O O O Hf O Hf Hf Hf O Hf O O O O O C Dy O O Dy O O O C O O C C C O O O O O C", "tags": "11000011000111110101000110110001100010001001010111000100100101010110100021211122221122221212212211122111121222221212111121122122212211111212211111111111111111111111111", "positions_angstrom": [[0.203, 1.314, 12.497], [0.719, 1.247, 9.243], [7.84, 9.416, 5.685], [8.157, 5.403, 7.474], [1.144, 0.239, 5.932], [3.814, 4.537, 5.672], [6.423, 8.805, 10.355], [6.55, 0.927, 9.816], [5.002, 1.686, 6.207], [2.759, 5.348, 6.635], [5.724, 2.92, 5.462], [1.782, 0.546, 10.293], [4.246, 10.18, 10.031], [3.192, 0.38, 11.04], [9.603, 4.137, 15.285], [5.019, 4.308, 12.162], [7.448, 3.324, 8.983], [9.102, 5.182, 11.389], [1.737, 1.59, 8.054], [4.071, 1.647, 11.81], [8.158, 5.497, 5.847], [0.932, 2.723, 5.734], [3.029, 6.828, 6.054], [9.315, 5.051, 9.794], [9.578, 8.216, 11.775], [9.995, 9.21, 8.737], [9.817, 8.613, 10.223], [0.36, 2.732, 11.698], [6.322, 9.556, 6.251], [4.019, 7.942, 6.669], [8.679, 4.283, 8.525], [5.396, 5.732, 9.994], [9.842, 3.918, 12.136], [1.177, 5.092, 6.534], [6.14, 9.698, 7.869], [0.122, 8.522, 5.689], [0.987, 0.222, 14.665], [4.744, 5.787, 8.531], [5.435, 4.437, 5.916], [9.903, 0.354, 8.787], [5.957, 5.526, 11.508], [5.652, 0.36, 5.591], [0.051, 3.935, 6.312], [5.88, 6.97, 12.221], [9.838, 3.474, 7.706], [5.003, 3.096, 9.885], [8.956, 8.503, 7.725], [0.152, 2.486, 10.119], [0.967, 10.468, 13.03], [6.182, 2.333, 9.082], [4.578, 7.365, 8.106], [5.369, 8.294, 5.837], [9.338, 4.465, 5.358], [6.495, 8.47, 11.959], [8.583, 6.984, 5.447], [2.973, 9.179, 6.578], [1.922, 3.159, 12.108], [1.333, 9.26, 6.536], [5.412, 1.902, 7.753], [2.577, 10.3, 12.51], [9.041, 8.372, 6.103], [5.659, 9.503, 12.838], [1.845, 1.586, 6.434], [8.09, 8.542, 12.307], [5.596, 4.886, 7.478], [4.203, 3.225, 11.249], [5.827, 9.998, 9.452], [3.397, 1.702, 6.025], [0.149, 9.123, 12.652], [3.217, 5.222, 8.218], [0.969, 8.95, 8.092], [6.674, 5.241, 5.217], [6.447, 7.757, 24.356], [9.23, 4.238, 19.184], [10.403, 6.018, 24.73], [4.048, 2.438, 20.985], [7.969, 5.938, 19.614], [9.297, 2.489, 21.146], [2.345, 9.514, 24.777], [5.15, 9.506, 24.726], [2.664, 4.259, 22.953], [10.444, 4.27, 22.766], [4.053, 6.18, 20.958], [9.02, 0.793, 19.257], [2.346, 6.008, 24.771], [7.919, 0.76, 22.965], [6.445, 0.757, 24.353], [7.591, 9.511, 24.783], [0.065, 4.19, 20.706], [10.45, 0.761, 22.77], [1.571, 5.87, 17.117], [10.395, 2.522, 24.72], [2.669, 0.759, 22.962], [1.73, 7.867, 19.129], [5.2, 7.751, 22.768], [7.922, 7.764, 22.972], [5.605, 7.821, 20.715], [1.586, 1.477, 16.443], [7.402, 9.734, 17.445], [5.193, 4.256, 22.76], [2.339, 2.513, 24.772], [6.864, 7.563, 19.116], [8.166, 9.304, 19.208], [9.348, 9.426, 21.027], [5.353, 0.88, 20.604], [10.452, 7.775, 22.777], [6.552, 5.98, 21.051], [7.916, 4.265, 22.96], [3.784, 6.008, 23.243], [7.586, 2.51, 24.771], [9.034, 6.014, 23.256], [1.196, 4.263, 24.35], [5.738, 0.168, 17.298], [5.199, 0.753, 22.765], [4.116, 9.529, 21.114], [5.148, 6.002, 24.722], [5.274, 4.206, 20.61], [10.244, 9.458, 17.109], [0.208, 7.739, 20.642], [7.931, 2.579, 19.536], [5.144, 2.509, 24.719], [1.315, 9.5, 21.086], [4.104, 6.631, 17.386], [1.202, 7.764, 24.36], [1.196, 0.763, 24.354], [6.391, 1.45, 18.75], [3.785, 9.51, 23.248], [7.591, 6.007, 24.781], [9.029, 2.514, 23.246], [6.703, 4.312, 19.131], [10.401, 9.522, 24.741], [3.78, 2.51, 23.242], [9.52, 7.675, 15.816], [6.603, 9.663, 20.502], [6.587, 2.535, 21.017], [0.077, 0.736, 20.592], [1.426, 0.466, 19.048], [6.442, 4.258, 24.348], [2.672, 9.551, 19.64], [9.038, 9.514, 23.26], [2.67, 7.762, 22.965], [2.946, 6.127, 19.294], [1.295, 5.756, 20.367], [9.327, 6.032, 21.154], [3.88, 3.166, 16.562], [7.502, 5.057, 11.64], [9.363, 7.602, 19.13], [9.867, 8.58, 16.45], [2.657, 2.25, 18.623], [2.646, 3.695, 10.932], [1.19, 2.664, 20.191], [4.631, 0.436, 13.89], [9.752, 6.588, 11.914], [5.617, 4.262, 15.487], [2.04, 7.36, 15.402], [1.916, 0.662, 15.571], [3.082, 0.16, 15.445], [4.268, 8.057, 19.023], [4.448, 7.799, 17.69], [0.191, 4.305, 14.929], [4.766, 3.72, 16.035], [3.694, 4.283, 19.14], [4.09, 0.475, 18.834], [5.736, 1.002, 15.578], [1.289, 4.484, 14.591], [4.825, 8.722, 16.949], [1.82, 6.614, 16.248]]}, "structure_after_r2SCAN": {"cell_angstrom": [10.5, 10.5, 30.0], "elements": "O Si O O O O O O Si Si O O O Si O O O Si O O Si O O O Si Si O Si Si Si Si O O O O O O Si Si O Si O Si O O O O O Si Si O O O Si O O O Si O O Si O Si O O Si Si O O O O O Hf O O O Hf O O O O O O O O O Hf O Hf O O O O O O O Hf O O O O O Hf O Hf O O O Hf O Hf Hf Hf O O O Hf O Hf Hf O O O Hf Hf O Hf O Hf O O Hf O O O Hf O Hf Hf Hf O Hf O O O O O C Dy O O Dy O O O C O O C C C O O O O O C", "tags": "11000011000111110101000110110001100010001001010111000100100101010110100021211122221122221212212211122111121222221212111121122122212211111212211111111111111111111111111", "positions_angstrom": [[-0.0, 0.967, 12.353], [0.694, 1.276, 9.258], [7.84, 9.416, 5.685], [8.157, 5.403, 7.474], [1.144, 0.239, 5.932], [3.814, 4.537, 5.672], [6.432, 8.807, 10.34], [6.494, 0.93, 9.835], [5.002, 1.686, 6.207], [2.759, 5.348, 6.635], [5.724, 2.92, 5.462], [1.675, 0.291, 10.131], [4.216, 10.072, 9.876], [3.117, 0.34, 10.772], [7.71, 2.226, 16.444], [4.872, 4.331, 12.091], [7.448, 3.324, 8.983], [9.091, 4.994, 11.426], [1.737, 1.59, 8.054], [3.911, 1.657, 11.406], [8.158, 5.497, 5.847], [0.932, 2.723, 5.734], [3.029, 6.828, 6.054], [9.295, 4.984, 9.824], [9.56, 8.059, 11.708], [9.995, 9.21, 8.737], [9.792, 8.535, 10.185], [0.539, 2.598, 11.939], [6.322, 9.556, 6.251], [4.019, 7.942, 6.669], [8.679, 4.283, 8.525], [5.475, 5.795, 9.961], [9.872, 3.789, 12.198], [1.177, 5.092, 6.534], [6.14, 9.698, 7.869], [0.122, 8.522, 5.689], [1.119, -0.151, 14.448], [4.744, 5.787, 8.531], [5.435, 4.437, 5.916], [9.903, 0.354, 8.787], [5.928, 5.446, 11.486], [5.652, 0.36, 5.591], [0.051, 3.935, 6.312], [5.936, 6.918, 12.216], [9.838, 3.474, 7.706], [5.064, 3.208, 9.874], [8.956, 8.503, 7.725], [0.289, 2.424, 10.286], [0.961, 10.261, 12.749], [6.156, 2.364, 9.099], [4.578, 7.365, 8.106], [5.369, 8.294, 5.837], [9.338, 4.465, 5.358], [6.511, 8.421, 11.921], [8.583, 6.984, 5.447], [2.973, 9.179, 6.578], [1.827, 2.617, 12.875], [1.333, 9.26, 6.536], [5.412, 1.902, 7.753], [2.6, 10.185, 12.288], [9.041, 8.372, 6.103], [5.678, 9.493, 12.796], [1.845, 1.586, 6.434], [8.108, 8.508, 12.283], [5.596, 4.886, 7.478], [3.91, 3.411, 11.015], [5.824, 9.992, 9.431], [3.397, 1.702, 6.025], [0.229, 8.824, 12.591], [3.217, 5.222, 8.218], [0.969, 8.95, 8.092], [6.674, 5.241, 5.217], [5.845, 7.306, 23.64], [8.648, 3.818, 18.452], [9.801, 5.568, 24.014], [3.446, 1.968, 20.286], [7.348, 5.497, 18.876], [8.662, 2.056, 20.416], [1.743, 9.064, 24.061], [4.548, 9.055, 24.01], [2.062, 3.809, 22.237], [9.842, 3.82, 22.05], [3.43, 5.781, 20.3], [8.43, 0.319, 18.54], [1.744, 5.558, 24.055], [7.318, 0.31, 22.249], [5.844, 0.307, 23.637], [6.99, 9.06, 24.067], [-0.56, 3.752, 19.983], [9.848, 0.311, 22.053], [0.903, 4.807, 16.818], [9.794, 2.071, 24.004], [2.068, 0.309, 22.246], [1.08, 7.412, 18.412], [4.598, 7.301, 22.052], [7.32, 7.314, 22.256], [4.972, 7.379, 19.99], [1.629, 1.206, 16.119], [6.662, 9.267, 16.768], [4.591, 3.806, 22.044], [1.738, 2.063, 24.056], [6.227, 7.104, 18.42], [7.507, 8.866, 18.434], [8.733, 8.972, 20.317], [4.784, 0.406, 19.882], [9.85, 7.325, 22.061], [5.946, 5.522, 20.337], [7.314, 3.815, 22.244], [3.182, 5.558, 22.527], [6.985, 2.06, 24.055], [8.432, 5.564, 22.54], [0.594, 3.812, 23.634], [5.042, -0.165, 16.503], [4.597, 0.302, 22.049], [3.487, 9.048, 20.423], [4.547, 5.551, 24.006], [4.73, 3.767, 19.912], [9.513, 8.956, 16.132], [-0.427, 7.294, 19.902], [7.326, 2.115, 18.716], [4.543, 2.059, 24.003], [0.701, 9.028, 20.39], [3.306, 6.164, 16.68], [0.6, 7.314, 23.644], [0.594, 0.313, 23.638], [5.749, 0.954, 18.106], [3.183, 9.059, 22.532], [6.99, 5.557, 24.065], [8.428, 2.064, 22.53], [6.106, 3.877, 18.405], [9.8, 9.072, 24.024], [3.178, 2.06, 22.526], [8.6, 7.155, 14.98], [6.002, 9.192, 19.846], [6.004, 2.097, 20.274], [-0.539, 0.292, 19.875], [0.834, 0.062, 18.419], [5.84, 3.808, 23.632], [2.046, 9.102, 18.929], [8.436, 9.064, 22.544], [2.068, 7.312, 22.249], [2.322, 5.696, 18.618], [0.673, 5.334, 19.731], [8.686, 5.595, 20.439], [3.774, 2.921, 16.148], [7.466, 4.9, 11.683], [8.739, 7.165, 18.389], [9.055, 8.065, 15.531], [2.208, 1.878, 18.11], [2.539, 3.936, 10.562], [0.591, 2.24, 19.578], [4.513, 0.597, 13.303], [9.666, 6.454, 11.919], [5.53, 4.175, 15.29], [0.937, 6.083, 14.862], [1.981, 0.378, 15.248], [3.208, -0.032, 15.186], [3.622, 7.557, 18.331], [3.77, 7.306, 16.953], [-1.788, 2.478, 15.874], [4.669, 3.543, 15.715], [3.174, 3.899, 18.552], [3.491, 0.015, 18.226], [5.552, 0.997, 15.147], [-0.795, 2.732, 15.356], [4.21, 8.195, 16.248], [0.927, 5.444, 15.814]]}, "notes_on_the_results": {"known_limit": "Where our DFT code holds a lanthanide's 4f shell in the core, it uses pslibrary's PAW files with an added f projector. That projector was set by agreement with VASP, so a repeat in VASP isn't wholly independent. "}, "run_times": ["melt and quench of 2 cells with the learned potential PET-MAD, 64 runs (167 atoms): 2,157 to 5,094 s each on 4 vCPUs (AMD EPYC, Intel Xeon).", "r²SCAN relaxation in our DFT code, 122 runs (167 atoms): 182 to 1,385 s each on 16 vCPUs (AMD EPYC, Intel Xeon).", "HSE06 single point in our DFT code, 4 runs (167 atoms): 470 to 719 s each on 16 vCPUs (AMD EPYC).", "r²SCAN relaxation in our DFT code (167 atoms): 643 s on 16 vCPUs (AMD EPYC)."]}